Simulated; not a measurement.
{"formula": "NaLiGe2F6", "space_group": "C2/c", "property": "refractive index and optical absorption", "method": {"name": "r²SCAN by independent particles, moved to HSE06's gap, without excitons, local fields, phonons or spin–orbit coupling", "program": "dft", "known_error": "In our tests on 54 crystals with direct gaps over 1.2 eV, it missed the refractive index measured below the gap by 3% on average, while Abbe numbers were about a quarter too high, and absorption near the edge was often only half the measured."}, "notes": ["The onsets rest on HSE06's gap, which is too narrow in such halides, and leave out excitons, which lower a real edge and so take back part of that error. In our tests on five, that gap lay from 1.5 eV under the measured edge of absorption to 0.3 above it.", "Coordinates of k are in the reciprocal axes of the conventional cell.", "The remaining notes are on the crystal's structure and ground state.", "The gap of a halide in r²SCAN is typically 25 to 35% too narrow, by our tests."], "values": {"refractive_index_at_long_wavelengths": 1.55, "electronic_permittivity": 2.39, "refractive_index_at_589_nm": 1.57, "refractive_index_at_589_nm_by_polarisation": {"along b": 1.53, "at 10° from c": 1.55, "nearly perpendicular to the bc plane": 1.63}, "birefringence_at_long_wavelengths": 0.083, "birefringence_at_589_nm": 0.1, "abbe_number": 28, "onset_of_direct_absorption_at_1_per_μm_eV": 5.35, "onset_above_band_gap_eV": 0.29, "onset_of_direct_absorption_at_10_per_μm_eV": 5.46, "direct_absorption_at_589_nm_per_μm": 0, "efficiency_of_an_ideal_solar_cell_0.5_μm_thick_by_direct_absorption_percent": 0.0}, "structure": {"cell": {"a": 9.868, "b": 10.152, "c": 7.144, "beta": 118.2}, "sites": [["Na", "4e", 0, 0.054, 0.25], ["Li", "4e", 0, 0.7499, 0.25], ["Ge", "8f", 0.1802, 0.3718, 0.2575], ["F", "8f", 0.1034, 0.1229, 0.6582], ["F", "8f", 0.1319, 0.3489, 0.9781], ["F", "8f", 0.1859, 0.1913, 0.2931]], "relaxed_in": "r²SCAN", "starting_structure": "a calculated one from the Alexandria database"}, "ground_state": {"method": "r²SCAN", "program": "dft", "energy_above_hull_meV_per_atom": 102, "magnetic_order": "none"}, "notes_on_the_results": {"notes": ["Every transition is moved up by 0.75 eV, which makes the least direct gap 5.11 eV, as in HSE06. The band gap in HSE06 is 5.06 eV, and without phonons nothing is absorbed between the two.", "The transition across r²SCAN's least direct gap, at the zone-boundary point k = (0, 1, 0), is forbidden or nearly so: its Kane energy 2|p|²/m is under 0.01 eV. The first transition at that point whose mean Kane energy is 1 eV or more lies 0.50 eV higher.", "Some polarisation reaches 1 per μm at 5.33 eV, and at 5.50 eV all of them do, a spread of 0.17 eV. The first polarisation lies at 5° from a and the last nearly perpendicular to the ab plane, 87° apart.", "Up to 12 eV, the mean ε₂, smoothed by 0.1 eV, has 5 peaks, of which the lowest in energy and the most prominent are 4.0 at 5.7 eV, 1.9 at 6.4 eV, 2.2 at 7.1 eV and 1.6 at 9.5 eV."]}, "run_times": {"this_property": ["HSE06 single point with band energies (20 atoms, 18 k-points, bands at 5 k-points): 14 s on 16 vCPUs (AMD EPYC).", "r²SCAN single point with independent-particle optics (20 atoms, 48 k-points, 148 bands, k·p interpolation between the k-points): 71 s on 4 vCPUs (Intel Xeon).", "r²SCAN single point with independent-particle optics (20 atoms, 48 k-points, 1 k-point for the optics, 37 empty bands): 36 s on 4 vCPUs (Intel Xeon).", "Together these used 11 vCPU-minutes."]}}